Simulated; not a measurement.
{"material": "amorphous SiO₂/largely crystalline HfO₂ with an oxide layer of 75% Al and 25% B", "family": "dipole layers between amorphous silica and largely crystalline hafnia", "design": {"dopant": "Al", "codopant": "B", "share": 25}, "added_cations_1e14_per_cm2": {"Al": 5.44, "B": 1.81}, "method": "Learned potentials made this structure. NEP89 quenched the two films, and PET-MAD relaxed them, and then, with every mass set to 25 u, melted the middle of the stack at 5000 K, held it at 3200 K for 4.5 ps, cooled it to 1400 K in 9 ps and then to 100 K, and relaxed it. r²SCAN at 500 eV (PAW, Γ point, dipole correction) then relaxed it for up to 12 steps, towards 0.12 eV/Å. Atoms tagged 0 stayed where the potentials put them, and those tagged 2 moved as one body. The undoped stacks' and crystalline oxides' values were calculated beforehand in the DFT code, with the same PAW files. A threshold shift is the vacuum step of a blank, which is the same stack with a layer of HfO₂, less this stack's.", "check_against_measurements": "This method missed its check: for six elements, differences between mean shifts were 0.32 V off, where 0.25 was allowed and predicting no change gives 0.44. That supports a large change's direction, and not its size. The other quantities are unchecked. Measured with Al alone, in other stacks: +40 mV for each 10¹⁴/cm² (Suarez-Segovia et al., IEEE Electron Device Letters), and +0.12 V for 0.56 nm of its oxide (Zheng et al., IEEE Transactions on Electron Devices, 2022). No measured shift was compared for B.", "limits": "There is no silicon channel, gate metal or fixed charge, and the layer was put at the interface by hand. The potentials have no explicit long-range electrostatics. PET-MAD's energies favour large dipoles more than r²SCAN's do, so it probably exaggerates differences between layers. The slab's free faces can set its gap. The melt's height is fixed by an assumed volume for each oxide, which the added thickness mostly repeats.", "note": "This is one small glass. Its step scatters from glass to glass by 0.6 to 1.2 V, depending on the layer, so only the mean of many is a prediction. A state's shares are as the DFT code divides it among the atoms, and another division would give other shares.", "zero_of_the_shifts": "The blank only adds HfO₂ to HfO₂, which should shift nothing, yet its vacuum step lies 0.26 ± 0.05 V from that of the stack with no layer, for an unknown cause. So the zero of these shifts is unsure by about that much, and those from the blank were mostly more negative than the measured ones.", "threshold_shift_of_all_cells_V": {"mean": 0.13, "standard_error": 0.077, "cells": 128, "mean_from_the_stack_with_no_layer": 0.394}, "r2SCAN": {"vacuum_step_hafnia_less_silica_eV": -2.57, "slab_gap_eV": 3.838, "highest_filled_state_shares": {"O": 0.96, "Si": 0.03, "Hf": 0.0, "Al": 0.01, "B": 0.0}, "lowest_empty_state_shares": {"O": 0.4, "Si": 0.0, "Hf": 0.6, "Al": 0.0, "B": 0.0}, "threshold_shift_V": 1.07, "largest_force_left_eV_per_angstrom": 0.038, "dopants": {"Al": {"effective_coordination_number": 3.88, "oxygen_bond_angstrom": 1.77, "share_of_its_oxygens_on_Si": 0.42, "share_of_its_oxygens_on_Hf": 0.42}, "B": {"effective_coordination_number": 3.47, "oxygen_bond_angstrom": 1.435, "share_of_its_oxygens_on_Si": 0.29, "share_of_its_oxygens_on_Hf": 0.57}}, "Si_O_Si_bridges": 43, "oxygens_on_one_Si": 10, "O_O_bonds": 0}, "structure_from_the_learned_potentials": {"cell_angstrom": [10.5, 10.5, 29.0], "elements": "O Si O O O O Si O O O Si O O O Si O O Si O Si O Si O O O Si O Si Si O Si Si O O O O Si O O O O O Si O O O O O Si Si Si Si O O O O O O O O Si O O Si Si Si O O Si O Si O O Hf O Hf Hf Hf Hf O Hf O Hf Hf O O Hf O Hf O Hf O Hf O O Hf O O O Hf O Hf O O O O O O O O O O Hf O O O O O O O O O O O Hf Hf Hf O Hf O O Hf O O O O Hf O Hf O Hf O O O Al O O O Al Al Al O B Al O O Al O O O O O B O", "tags": "01010000100110100100010101110100001000111101111011010101101111101001001111221122122112121211222211111221222112212122211112221221111212111222212111111111111111111111", "positions_angstrom": [[2.121, 7.28, 5.494], [6.161, 8.777, 10.236], [10.264, 1.556, 8.229], [9.595, 4.586, 17.924], [2.691, 8.242, 7.983], [8.355, 8.876, 7.048], [4.831, 10.38, 6.377], [0.05, 10.174, 6.268], [5.764, 3.041, 11.992], [6.27, 8.581, 8.616], [0.687, 0.964, 7.005], [2.352, 9.319, 11.196], [1.195, 2.21, 10.232], [10.127, 7.461, 5.865], [1.242, 8.179, 11.557], [0.096, 8.623, 8.28], [5.405, 4.219, 6.643], [5.471, 5.942, 10.407], [1.073, 3.748, 7.833], [0.381, 2.865, 8.988], [3.674, 9.359, 5.799], [9.719, 4.103, 11.25], [3.021, 3.514, 5.97], [8.014, 7.367, 12.93], [0.8, 4.905, 5.51], [3.231, 4.406, 15.034], [7.463, 2.112, 13.726], [8.366, 2.136, 15.068], [0.868, 6.426, 6.077], [4.397, 5.152, 11.283], [1.425, 3.586, 6.258], [3.498, 0.993, 8.6], [4.831, 1.484, 5.903], [4.603, 10.494, 7.97], [7.626, 8.986, 10.977], [6.742, 6.724, 6.886], [9.913, 8.779, 6.818], [4.023, 2.496, 8.202], [3.375, 0.854, 10.196], [3.097, 2.978, 11.784], [1.311, 0.442, 15.921], [9.389, 5.619, 11.688], [6.857, 8.356, 7.13], [5.271, 7.501, 10.699], [2.625, 5.887, 15.144], [0.549, 3.776, 12.096], [6.998, 5.71, 10.897], [1.055, 6.288, 7.696], [4.355, 3.835, 12.208], [7.902, 5.916, 12.228], [1.317, 7.613, 8.586], [8.612, 8.756, 12.268], [0.813, 2.128, 5.855], [10.169, 8.73, 11.812], [2.126, 0.716, 7.748], [3.964, 10.351, 12.943], [8.032, 8.73, 15.655], [6.137, 9.443, 6.134], [9.872, 3.936, 9.654], [1.273, 7.293, 10.167], [3.709, 10.215, 11.347], [8.454, 3.126, 11.58], [4.23, 4.236, 13.756], [5.452, 5.758, 7.257], [7.233, 3.247, 12.62], [3.242, 7.932, 6.465], [4.287, 6.706, 6.65], [5.215, 9.936, 10.764], [4.372, 2.923, 6.659], [5.309, 5.519, 8.863], [1.555, 2.523, 11.803], [7.368, 4.77, 13.265], [0.76, 4.533, 19.864], [7.909, 5.727, 18.111], [2.545, 3.38, 21.485], [4.296, 4.794, 21.971], [4.166, 5.769, 18.077], [9.528, 3.119, 19.357], [4.295, 10.042, 21.985], [6.05, 5.906, 21.691], [5.961, 8.441, 19.302], [9.544, 3.376, 21.489], [0.795, 4.792, 21.971], [2.534, 8.393, 19.323], [7.572, 3.185, 16.012], [2.545, 0.654, 21.689], [9.548, 8.436, 19.382], [4.294, 8.668, 23.456], [0.765, 0.612, 18.062], [7.791, 3.419, 23.444], [4.267, 0.594, 17.987], [0.148, 7.237, 15.21], [9.546, 2.126, 23.073], [2.544, 8.628, 21.501], [4.292, 3.422, 23.442], [0.796, 10.04, 21.985], [8.42, 9.836, 13.539], [7.694, 6.38, 16.127], [6.104, 9.907, 17.856], [0.835, 5.781, 18.257], [4.218, 9.775, 19.676], [7.797, 4.792, 21.974], [0.795, 6.226, 23.502], [7.831, 9.782, 19.793], [4.296, 0.983, 23.501], [6.042, 3.382, 21.487], [6.043, 8.63, 21.501], [7.824, 4.492, 19.85], [9.545, 9.759, 17.863], [0.796, 0.982, 23.503], [0.798, 3.421, 23.442], [5.704, 7.229, 17.512], [2.546, 7.373, 23.08], [5.724, 2.023, 17.517], [7.801, 6.226, 23.505], [9.545, 0.649, 21.694], [6.047, 0.654, 21.691], [0.772, 7.25, 19.655], [6.179, 4.576, 17.931], [5.41, 8.482, 14.843], [0.828, 9.79, 19.756], [9.547, 5.904, 21.687], [9.543, 8.626, 21.5], [4.295, 6.227, 23.5], [6.004, 3.125, 19.442], [7.794, 10.04, 21.987], [6.046, 2.13, 23.072], [9.565, 1.752, 17.78], [2.545, 3.085, 19.402], [4.347, 1.972, 19.641], [8.044, 0.547, 15.655], [2.546, 2.131, 23.07], [4.299, 7.231, 19.594], [2.544, 5.906, 21.686], [4.316, 4.54, 19.76], [2.447, 4.514, 17.974], [7.899, 0.48, 18.034], [7.796, 0.981, 23.506], [9.547, 7.372, 23.08], [0.796, 8.668, 23.456], [6.047, 7.375, 23.082], [4.444, 4.373, 16.224], [7.791, 8.666, 23.458], [7.719, 7.274, 19.388], [1.116, 1.866, 14.704], [2.408, 9.654, 17.619], [2.514, 6.972, 17.834], [1.723, 7.392, 12.849], [5.944, 3.477, 16.508], [4.124, 9.566, 14.485], [6.449, 7.718, 15.933], [7.692, 1.963, 19.424], [8.162, 9.88, 14.872], [9.192, 7.379, 15.979], [3.798, 0.147, 15.948], [2.527, 8.886, 15.142], [1.743, 7.304, 14.575], [9.924, 2.306, 14.934], [2.55, 1.692, 17.923], [1.337, 1.471, 12.995], [2.195, 3.191, 15.146], [9.635, 7.085, 17.718], [2.441, 10.008, 16.091], [0.759, 2.018, 19.616]]}, "structure_after_r2SCAN": {"cell_angstrom": [10.5, 10.5, 29.0], "elements": "O Si O O O O Si O O O Si O O O Si O O Si O Si O Si O O O Si O Si Si O Si Si O O O O Si O O O O O Si O O O O O Si Si Si Si O O O O O O O O Si O O Si Si Si O O Si O Si O O Hf O Hf Hf Hf Hf O Hf O Hf Hf O O Hf O Hf O Hf O Hf O O Hf O O O Hf O Hf O O O O O O O O O O Hf O O O O O O O O O O O Hf Hf Hf O Hf O O Hf O O O O Hf O Hf O Hf O O O Al O O O Al Al Al O B Al O O Al O O O O O B O", "tags": "01010000100110100100010101110100001000111101111011010101101111101001001111221122122112121211222211111221222112212122211112221221111212111222212111111111111111111111", "positions_angstrom": [[2.121, 7.28, 5.494], [6.133, 8.795, 10.212], [10.264, 1.556, 8.229], [9.308, 4.754, 17.612], [2.691, 8.242, 7.983], [8.355, 8.876, 7.048], [4.831, 10.38, 6.377], [0.05, 10.174, 6.268], [5.704, 3.098, 11.767], [6.27, 8.581, 8.616], [0.687, 0.964, 7.005], [2.415, 9.219, 11.274], [1.191, 2.185, 10.191], [10.127, 7.461, 5.865], [1.238, 8.128, 11.549], [0.096, 8.623, 8.28], [5.405, 4.219, 6.643], [5.42, 5.998, 10.383], [1.073, 3.748, 7.833], [0.381, 2.865, 8.988], [3.674, 9.359, 5.799], [9.699, 4.097, 11.205], [3.021, 3.514, 5.97], [8.07, 7.361, 12.913], [0.8, 4.905, 5.51], [3.156, 4.357, 14.868], [7.313, 2.049, 13.491], [8.224, 2.105, 14.823], [0.868, 6.426, 6.077], [4.315, 5.229, 11.247], [1.425, 3.586, 6.258], [3.498, 0.993, 8.6], [4.831, 1.484, 5.903], [4.603, 10.494, 7.97], [7.616, 8.939, 10.919], [6.742, 6.724, 6.886], [9.913, 8.779, 6.818], [4.023, 2.496, 8.202], [3.322, 0.82, 10.185], [3.044, 2.994, 11.73], [1.118, 0.484, 15.696], [9.368, 5.603, 11.662], [6.857, 8.356, 7.13], [5.202, 7.551, 10.681], [2.773, 5.918, 15.106], [0.499, 3.728, 12.078], [6.952, 5.79, 10.878], [1.055, 6.288, 7.696], [4.306, 3.862, 12.087], [7.883, 5.914, 12.187], [1.317, 7.613, 8.586], [8.627, 8.745, 12.169], [0.813, 2.128, 5.855], [10.179, 8.722, 11.731], [2.126, 0.716, 7.748], [3.935, 10.486, 12.902], [7.97, 8.704, 15.416], [6.137, 9.443, 6.134], [9.89, 3.963, 9.622], [1.29, 7.262, 10.161], [3.708, 10.218, 11.33], [8.411, 3.13, 11.45], [4.241, 4.208, 13.661], [5.452, 5.758, 7.257], [7.155, 3.246, 12.439], [3.242, 7.932, 6.465], [4.287, 6.706, 6.65], [5.231, 9.977, 10.769], [4.372, 2.923, 6.659], [5.309, 5.519, 8.863], [1.522, 2.496, 11.742], [7.32, 4.733, 13.167], [0.511, 4.721, 19.532], [7.598, 5.911, 17.884], [2.292, 3.56, 21.183], [4.043, 4.974, 21.669], [3.883, 5.855, 17.686], [9.304, 3.313, 19.049], [4.042, 10.222, 21.683], [5.797, 6.086, 21.389], [5.735, 8.547, 19.036], [9.291, 3.557, 21.187], [0.542, 4.972, 21.669], [2.292, 8.5, 19.048], [7.429, 3.139, 15.761], [2.292, 0.834, 21.387], [9.283, 8.602, 19.098], [4.041, 8.848, 23.154], [0.51, 0.749, 17.822], [7.538, 3.599, 23.142], [4.048, 0.707, 17.78], [0.207, 6.884, 15.465], [9.293, 2.306, 22.771], [2.291, 8.808, 21.199], [4.039, 3.602, 23.14], [0.543, 10.22, 21.683], [8.447, 9.871, 13.383], [7.548, 6.331, 15.774], [5.864, 9.96, 17.592], [0.549, 5.976, 17.834], [3.977, 9.922, 19.439], [7.544, 4.972, 21.672], [0.542, 6.406, 23.2], [7.578, 9.966, 19.518], [4.043, 1.163, 23.199], [5.789, 3.562, 21.185], [5.79, 8.81, 21.199], [7.574, 4.677, 19.578], [9.299, 9.926, 17.608], [0.543, 1.162, 23.201], [0.545, 3.601, 23.14], [5.675, 7.206, 17.259], [2.293, 7.553, 22.778], [5.65, 1.997, 17.308], [7.548, 6.406, 23.203], [9.292, 0.829, 21.392], [5.794, 0.835, 21.389], [0.515, 7.412, 19.285], [6.023, 4.602, 17.626], [5.256, 8.483, 14.653], [0.583, 9.952, 19.496], [9.294, 6.084, 21.385], [9.29, 8.806, 21.198], [4.042, 6.408, 23.198], [5.788, 3.258, 19.173], [7.541, 10.22, 21.685], [5.793, 2.31, 22.77], [9.325, 1.903, 17.526], [2.283, 3.259, 19.084], [4.113, 2.143, 19.347], [7.902, 0.54, 15.442], [2.293, 2.311, 22.768], [4.068, 7.369, 19.217], [2.291, 6.087, 21.384], [4.056, 4.707, 19.41], [2.147, 4.649, 17.622], [7.621, 0.66, 17.792], [7.543, 1.161, 23.204], [9.294, 7.553, 22.778], [0.543, 8.848, 23.154], [5.794, 7.555, 22.78], [4.238, 4.159, 16.116], [7.538, 8.846, 23.156], [7.464, 7.43, 19.232], [0.962, 1.876, 14.494], [2.179, 9.759, 17.408], [2.292, 7.112, 17.526], [1.548, 7.298, 12.877], [5.832, 3.446, 16.274], [3.988, 9.603, 14.376], [6.363, 7.702, 15.648], [7.485, 2.137, 19.204], [8.103, 9.881, 14.69], [9.057, 7.276, 15.703], [3.6, 0.214, 15.766], [2.368, 8.904, 15.011], [1.708, 7.24, 14.591], [9.774, 2.303, 14.67], [2.321, 1.809, 17.67], [1.282, 1.374, 12.85], [2.0, 3.264, 14.846], [9.254, 7.254, 17.496], [2.246, 10.07, 15.914], [0.52, 2.189, 19.334]]}, "run_times": ["melt and quench of 2 cells with the learned potential PET-MAD, 64 runs (164 atoms): 2,180 to 7,327 s each on 4 vCPUs (AMD EPYC, Intel Xeon).", "r²SCAN relaxation, 128 runs (164 atoms): 112 to 1,046 s each on 16 vCPUs (AMD EPYC, Intel Xeon).", "HSE06 single point, 4 runs (164 atoms): 366 to 703 s each on 16 vCPUs (AMD EPYC)."]}